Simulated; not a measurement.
{"formula": "RbCoCr2O8", "space_group": "P-1", "property": "spin–orbit splittings at the band edges", "method": {"name": "r²SCAN with spin–orbit coupling", "program": "dft", "known_error": "In our tests on 11 semiconductors with no atom heavier than tellurium, r²SCAN's split-off energies were typically 5% under the measured ones (in Carrier and Wei, arXiv:cond-mat/0403409), while its gaps are usually too narrow, and its spin splittings have had only one test against measurement (Sakano et al., arXiv:1205.3005)."}, "notes": ["The bands, and so the gap, were made self-consistent with spin–orbit coupling, with no atom moved.", "The crystal has an inversion, which with time reversal keeps every level twofold, so no band's spins are split.", "Coordinates of k are in the reciprocal axes of the conventional cell.", "The remaining notes are on the crystal's structure and ground state.", "In a compound of low-spin Fe, Co or Ni without moments, the gap in r²SCAN+U can be too wide as well as too narrow."], "structure": {"cell": {"a": 4.848, "b": 5.136, "c": 8.354, "alpha": 71.2, "beta": 77.2, "gamma": 62.82}, "sites": [["Rb", "1a", 0, 0, 0], ["Co", "1h", 0.5, 0.5, 0.5], ["Cr", "2i", 0.1708, 0.2284, 0.3133], ["O", "2i", 0.212, 0.559, 0.693], ["O", "2i", 0.2345, 0.8647, 0.3619], ["O", "2i", 0.3063, 0.2985, 0.4496], ["O", "2i", 0.3252, 0.3143, 0.1253]], "relaxed_in": "r²SCAN+U (U = 2.3 eV on Co and 1 eV on Cr)", "starting_structure": "a calculated one from the Open Quantum Materials Database"}, "values": {"r²SCAN_gap_without_the_coupling_eV": 1.26, "r²SCAN_gap_with_the_coupling_eV": 1.26, "valence_top_at": "zone-boundary point k = (0.5, 0, 0)", "conduction_bottom_at": "near k = (0.13, 0.12, −0.04)", "valence_spin_splitting_meV": 0, "valence_spin_splitting_coefficient_α_eV_Å": 0, "conduction_spin_splitting_meV": 0, "conduction_spin_splitting_coefficient_α_eV_Å": 0}, "ground_state": {"method": "r²SCAN+U", "program": "dft", "energy_above_hull_meV_per_atom": 37, "magnetic_order": "none"}, "notes_on_the_results": {"notes": ["Without the coupling, neither edge is a threefold level that lies clear of the other bands, so no split-off energy is given."]}, "run_times": {"this_property": ["r²SCAN single point (12 atoms, 75 k-points): 23 s on 4 vCPUs (Intel Xeon).", "r²SCAN single point (12 atoms, 224 k-points): 10 s on 16 vCPUs (Intel Xeon).", "r²SCAN single point with band energies (12 atoms, 75 k-points, bands at 204 k-points): 5 s on 16 vCPUs (AMD EPYC).", "r²SCAN single point with band energies (12 atoms, 75 k-points, bands at 55 k-points): 30 s on 4 vCPUs (Intel Xeon).", "r²SCAN+SOC single point with band energies (12 atoms, 75 k-points, with a search for the band edges over many further k-points): 21 s on 16 vCPUs (Intel Xeon).", "Together these used 13 vCPU-minutes."]}}